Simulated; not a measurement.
{"formula": "Hg3AsS4Br", "space_group": "P6_3mc", "property": "relaxed structure and ground state", "method": {"name": "vdW-DF2", "program": "VASP 6.6.1", "in_general": "The crystal is relaxed with density functional theory in VASP, a plane-wave PAW code, using vdW-DF2, a nonlocal van der Waals functional, with spin. DFT starts from a learned potential's guess (PET-MAD or PET-OMat) where that lies near the starting structure, and from the starting structure too where the guess goes far. A few collinear magnetic orders are tried wherever a moment survives, and the relaxation keeps the starting symmetry unless such an order lowers it. All this is at 0 K, for perfectly ordered crystals, without zero-point energy, spin–orbit coupling or a Hubbard U. VASP gives the energies, forces and stresses, and our own optimiser moves the atoms and the cell, with the stress corrected for the finite cutoff."}, "values": {"volume_Å3_per_atom": 29.0, "density_g_per_cm3": 5.63, "formation_energy_eV_per_atom": -0.121, "band_gap_eV": 1.07, "least_direct_gap_eV": 1.25, "magnetic_order": "none"}, "structure": {"cell": {"a": 7.855, "c": 9.767}, "sites": [["Hg", "6c", 0.4959, 0.5041, 0], ["As", "2a", 0, 0, 0.0115], ["S", "2b", "1/3", "2/3", 0.1358], ["S", "6c", 0.1477, 0.8523, 0.3842], ["Br", "2b", "1/3", "2/3", 0.7185]], "relaxed_in": "vdW-DF2", "starting_structure": "a measured one from the Crystallography Open Database", "before_relaxation": {"space_group": "P6_3mc", "cell": {"a": 7.43, "c": 9.364}, "sites": [["Hg", "6c", 0.4954, 0.5046, 0], ["As", "2a", 0, 0, 0.018], ["S", "2b", "1/3", "2/3", 0.137], ["S", "6c", 0.1488, 0.8512, 0.3852], ["Br", "2b", "1/3", "2/3", 0.7216]]}}, "measured": ["Measured at an unlisted temperature: a = 7.430 Å and c = 9.364 Å (Inorganic Chemistry, 2000; COD 4321634). The relaxed volume is 16.6% larger. In the measured cell, the relaxed fractional coordinates put every atom within 0.05 Å of its measured place."], "notes_on_the_results": {"notes": ["Relaxed Hg₃AsS₄Br: space group P6_3mc, 18 atoms in the primitive cell, 29.00 Å³ per atom, 5.63 g/cm³", "Neighbours: Hg has 3 S (1 at 2.58 and 2 at 2.68 Å) and 2 Br at 3.15 and 3.53 Å. As has 3 S at 2.36 Å [AsS₃ trigonal pyramid]. S1 has 3 Hg at 2.58 Å. S2 has 1 As at 2.36 Å and 2 Hg at 2.68 Å. Br has 6 Hg (3 at 3.15 and 3 at 3.53 Å). The shortest Hg–Hg distance is 3.83 Å and Hg–As 3.93 Å.", "Formation energy: −0.121 eV per atom, from fcc Hg (space group Fm-3m, not its usual form), grey As (space group R-3m), orthorhombic S₈ (space group Fddd) and solid Br₂ (space group Cmce).", "Magnetism: no moments survive from a start with parallel spins.", "Band gap (vdW-DF2): 1.07 eV, indirect, from M to a point near k = (0, 0, 0.13). The least direct gap is 1.25 eV, at Γ. Here k is in the reciprocal axes of the conventional cell."]}, "run_times": {"this_calculation": ["The learned potential PET-MAD, first guess at the structure, which DFT may not use (18 atoms): 10 s on 4 vCPUs (AMD EPYC).", "VASP, vdW-DF2 single point (18 atoms, 18 k-points, spin-polarised, light settings): 86 s on 32 vCPUs (Intel Xeon).", "The learned potential PET-OMat, finite-difference Hessian to precondition DFT's relaxation, 2 runs (18 atoms): 7 to 10 s each on 4 vCPUs (AMD EPYC).", "VASP, vdW-DF2 relaxation, 2 runs (18 atoms): 5.3 min (48 k-points, 3 steps) and 6.9 min (18 k-points, 6 steps) on 32 vCPUs.", "VASP, vdW-DF2 single point with band energies (18 atoms, 3×3×3 k-mesh, bands at 64 k-points): 5.4 min on 32 vCPUs (AMD EPYC).", "Together these used 10 vCPU-hours."]}}